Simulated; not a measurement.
{"formula": "Cd2SeS", "space_group": "P-4m2", "property": "effective masses", "method": {"name": "r²SCAN+rVV10 without spin–orbit coupling or phonons, as the bare bands' conductivity masses, averaged over each edge's carriers at 300 K", "program": "The DFT code and BoltzTraP2 26.3.1", "known_error": "In our tests against HSE06 with spin–orbit coupling, r²SCAN's mean masses were 8% off for the electrons of 12 semiconductors and 13% off for the holes of nine, which were mostly too light."}, "notes": ["A carrier's mass is the harmonic mean over directions.", "The distance to the next band is the least at one k-point, among the states within 0.1 eV of the edge.", "Spin–orbit coupling splits a degenerate valence top, and can make the holes' density-of-states mass lighter.", "The remaining notes are on the crystal's structure and ground state.", "The gap in r²SCAN+rVV10 is typically 20 to 30% too narrow, by our tests."], "values": {"electron_mass_mₑ": 0.13, "electron_masses_by_direction_mₑ": {"in the ab plane": 0.13, "along c": 0.13}, "electron_density_of_states_mass_mₑ": 0.12, "effective_density_of_conduction_states_at_300_K_per_cm3": 1.1e+18, "conduction_bottom_at": "Γ", "distance_to_the_next_conduction_band_eV": 2.28, "hole_mass_mₑ": 0.77, "hole_masses_by_direction_mₑ": {"in the ab plane": 0.75, "along c": 0.81}, "hole_density_of_states_mass_mₑ": 1.7, "effective_density_of_valence_states_at_300_K_per_cm3": 5.6e+19, "valence_top_at": "Γ", "distance_to_the_next_valence_band_eV": 0.0}, "structure": {"cell": {"a": 4.226, "c": 5.973}, "sites": [["Cd", "2g", 0, 0.5, 0.2621], ["Se", "1a", 0, 0, 0], ["S", "1c", 0.5, 0.5, 0.5]], "relaxed_in": "r²SCAN+rVV10", "starting_structure": "a calculated one from the Open Quantum Materials Database"}, "ground_state": {"method": "r²SCAN+rVV10", "program": "dft", "energy_above_hull_meV_per_atom": 7, "magnetic_order": "none"}, "notes_on_the_results": {"notes": ["Two bands meet at the valence top."]}, "run_times": {"this_property": ["r²SCAN+rVV10 single point with band energies, 7 runs (4 atoms, 96 k-points): from 5 s (bands at 60 k-points) to 26 s (bands at 320 k-points) on 4 vCPUs, summing to 95 s.", "BoltzTraP2, band interpolation and Boltzmann transport (4 atoms, 4 bands, 709 irreducible k-points): 31 s on 4 vCPUs (AMD EPYC).", "Together these used 8.4 vCPU-minutes."]}}